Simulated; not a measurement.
{"formula": "Hf4Ru5In", "space_group": "P4/mmm", "property": "plasma frequency and Fermi velocity", "method": {"name": "r²SCAN", "program": "The DFT code and BoltzTraP2 26.3.1", "known_error": "In our tests on 28 metals, its plasma frequencies missed the measured ones by 13% in the median and were mostly too high, most of all in the magnets Fe and FeSn, at 1.7 and 2.6 times the measured."}, "notes": ["BoltzTraP2 interpolated the bands from 795 irreducible k-points. The sums over the Fermi surface are at 300 K, without spin–orbit coupling. The plasma frequency is Drude's, unscreened. All electrons are taken to have one mean free path λ, which isn't calculated. Correlations that make electrons heavier are left out."], "values": {"plasma_frequency_eV": 3.93, "rms_fermi_velocity_1e5_m_per_s": 7.1, "resistivity_times_mean_free_path_1e-16_ohm_m2": 23.8, "lowest_plasma_frequency_eV": 3.12, "highest_plasma_frequency_eV": 4.28, "resistivity_times_mean_free_path_along_best_axis_1e-16_ohm_m2": 20.6, "resistivity_times_mean_free_path_along_worst_axis_1e-16_ohm_m2": 34.1}, "structure": {"cell": {"a": 3.234, "c": 16.04}, "sites": [["Hf", "2g", 0, 0, 0.1014], ["Hf", "2g", 0, 0, 0.3043], ["Ru", "1c", 0.5, 0.5, 0], ["Ru", "2h", 0.5, 0.5, 0.1991], ["Ru", "2h", 0.5, 0.5, 0.3971], ["In", "1b", 0, 0, 0.5]], "relaxed_in": "r²SCAN", "starting_structure": "a calculated one from the Open Quantum Materials Database"}, "ground_state": {"method": "r²SCAN", "program": "dft", "energy_above_hull_meV_per_atom": 12, "magnetic_order": "none"}, "notes_on_the_results": {"notes": ["The plasma frequency is 4.28 eV in the ab plane and 3.12 along c, with a root mean square of 3.93. On their own k-mesh, these sums have 0.20 states per eV and atom at the Fermi level.", "The resistivity times λ is 20.6 × 10⁻¹⁶ Ω m² in the ab plane and 34.1 along c, with a harmonic mean of 23.8."]}, "run_times": {"this_property": ["r²SCAN single point with band energies (10 atoms, 288 k-points, bands at 56 k-points): 22 s on 4 vCPUs (AMD EPYC).", "r²SCAN single point with band energies, 6 runs (10 atoms, 288 k-points): from 10 s (bands at 128 k-points) to 26 s (bands at 795 k-points) on 16 vCPUs (AMD EPYC), summing to 2.0 min.", "BoltzTraP2, band interpolation and Boltzmann transport, 4 runs (10 atoms, 8 bands): from 5 s (56 irreducible k-points) to 8 s (795 irreducible k-points) on 4 vCPUs (AMD EPYC), summing to 25 s.", "Together these used 36 vCPU-minutes."]}}